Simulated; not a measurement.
{"formula": "SrMnRuP2", "space_group": "I-4m2", "property": "Bader charges", "method": {"name": "r²SCAN, with Bader's analysis of the density", "program": "our DFT code", "known_error": "In our tests on over 100 crystals, our DFT code's and VASP's mean charges of an element differed by 0.01 e in the median, and by about 0.3 e at most, in perchlorates, where our DFT code's match a calculation with all the electrons."}, "notes": ["A Bader charge is not an oxidation state: in a salt it's usually smaller, and in an alloy it also counts how the atoms share the space.", "Our own script averages the atoms' charges, and gives any maximum of the density on a bond between two like atoms of a non-metal or metalloid to those atoms.", "Electrons between the atoms, as in an electride, count as an atom's unless the density has a maximum there.", "The remaining notes are on the crystal's structure and ground state.", "r²SCAN can give a metal moments that are too large, or that the real one lacks, and can choose the wrong order."], "caution": "The crystal's structure or ground state is in some doubt; see the notes after the results.", "values": {"mean_charges_e": {"Sr": 1.43, "Mn": 0.75, "Ru": -0.22, "P": -0.98}, "mean_basin_volumes_Å3": {"Sr": 18.5, "Mn": 11.4, "Ru": 17.9, "P": 21.9}}, "structure": {"cell": {"a": 3.921, "c": 11.912}, "sites": [["Sr", "2a", 0, 0, 0], ["Mn", "2c", 0, 0.5, 0.25], ["Ru", "2d", 0, 0.5, 0.75], ["P", "4e", 0, 0, 0.3573]], "relaxed_in": "r²SCAN", "starting_structure": "a calculated one from the Open Quantum Materials Database"}, "ground_state": {"method": "r²SCAN", "program": "our DFT code", "energy_above_hull_meV_per_atom": 100, "magnetic_order": "antiferromagnetic", "kind_of_order_is_decided_in_this_method": false}, "notes_on_the_results": {"notes": ["The remaining notes are on the crystal's structure and ground state.", "The magnetic order is undecided, since the lowest states are too close to rank with confidence.", "In its magnetic order, a distortion strains the crystal by up to 0.5% and shifts atoms by up to 0.03 Å, which is averaged out in the structure that is given."]}, "run_times": {"this_property": ["Our DFT code, r²SCAN single point with Bader charges (10 atoms, 800 k-points, spin-polarised): 73 s on 16 vCPUs (AMD EPYC)."]}}